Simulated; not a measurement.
{"formula": "Ca2GaAlO5", "space_group": "Ima2", "property": "electric field gradients and quadrupole couplings", "method": {"name": "r²SCAN", "program": "dft", "known_error": "In our tests on 74 crystals, 83 quadrupole couplings of various elements lay typically 10% from the measured ones, and within 25% four times in five, though small ones can be far off."}, "notes": ["The gradients are for atoms at rest. Vzz is the tensor's principal value of largest size. A coupling is the size of eQVzz/h, for the isotope's tabulated quadrupole moment Q (Stone, IAEA, INDC(NDS)-0833, 2021). A site's number counts its element's sites in the structure's order.", "The remaining notes are on the crystal's structure and ground state.", "The gap in r²SCAN is typically 20 to 30% too narrow, by our tests."], "caution": "Some of these results are doubtful; see the notes after them.", "structure": {"cell": {"a": 14.725, "b": 5.388, "c": 5.236}, "sites": [["Ca", "8c", 0.1056, 0.0222, 0], ["Ga", "4b", 0.25, 0.5685, 0.0443], ["Al", "4a", 0, 0, 0.4926], ["O", "4b", 0.25, 0.6117, 0.4026], ["O", "8c", 0.0095, 0.7475, 0.2435], ["O", "8c", 0.1375, 0.0549, 0.4733]], "relaxed_in": "r²SCAN", "starting_structure": "a calculated one from the Open Quantum Materials Database"}, "values": {"sites": {"Ca": {"Vzz_1e21_V_per_m2": 2.06, "asymmetry": 0.48, "isotope": "43Ca", "quadrupole_coupling_size_MHz": 2.03, "highest_NQR_line_MHz": 0.424}, "Ga": {"Vzz_1e21_V_per_m2": -8.75, "asymmetry": 0.22, "isotope": "69Ga", "quadrupole_coupling_size_MHz": 36.2, "highest_NQR_line_MHz": 18.2}, "Al": {"Vzz_1e21_V_per_m2": 3.03, "asymmetry": 0.13, "Vzz_axis": "towards a neighbouring O", "isotope": "27Al", "quadrupole_coupling_size_MHz": 10.7, "highest_NQR_line_MHz": 3.21}, "O1": {"Vzz_1e21_V_per_m2": 6.64, "asymmetry": 0.88, "isotope": "17O", "quadrupole_coupling_size_MHz": 4.11, "highest_NQR_line_MHz": 1.11}, "O2": {"Vzz_1e21_V_per_m2": 4.36, "asymmetry": 0.24, "isotope": "17O", "quadrupole_coupling_size_MHz": 2.7, "highest_NQR_line_MHz": 0.801}, "O3": {"Vzz_1e21_V_per_m2": 7.96, "asymmetry": 0.18, "isotope": "17O", "quadrupole_coupling_size_MHz": 4.93, "highest_NQR_line_MHz": 1.47}}}, "ground_state": {"method": "r²SCAN", "program": "dft", "energy_above_hull_meV_per_atom": 0, "magnetic_order": "none"}, "notes_on_the_results": {"notes": ["Among the atoms of Al, Vzz lies along 2 different directions.", "By Löwdin's projections, Al's p orbital along the axis of Vzz holds 0.43 electrons, and the two across it 0.46 each on average. These counts move charge from anions to cations, so they compare only between sites with like neighbours, and to about 0.03 electron. In our tests an imbalance of under 0.2 electron followed the gradient poorly.", "Where the asymmetry is near 1, Vzz's sign and axis say little."]}, "run_times": {"this_property": ["r²SCAN single point with electric field gradients (18 atoms, 200 k-points): 21 s on 4 vCPUs (AMD EPYC).", "r²SCAN single point (18 atoms, 200 k-points): 28 s on 4 vCPUs (AMD EPYC).", "Together these used 3.3 vCPU-minutes."]}}